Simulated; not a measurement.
{"formula": "C16H16CdN6O8", "space_group": "P-1", "property": "Bader charges", "method": {"name": "r²SCAN+rVV10, with Bader's analysis of the density", "program": "our DFT code", "known_error": "In our tests on over 100 crystals, our DFT code's and VASP's mean charges of an element differed by 0.01 e in the median, and by about 0.3 e at most, in perchlorates, where our DFT code's match a calculation with all the electrons."}, "notes": ["Sites are numbered by element in the order of the structure's list, and are given only where an element's atoms differ by 0.05 e or more.", "A Bader charge is not an oxidation state: in a salt it's usually smaller, and in an alloy it also counts how the atoms share the space.", "Our own script averages the atoms' charges, and gives any maximum of the density on a bond between two like atoms of a non-metal or metalloid to those atoms.", "The remaining notes are on the crystal's structure and ground state.", "The gap in r²SCAN+rVV10 is typically 20 to 30% too narrow, by our tests."], "structure": {"cell": {"a": 7.107, "b": 7.577, "c": 8.949, "alpha": 80.71, "beta": 80.33, "gamma": 64.88}, "sites": [["Cd", "1a", 0, 0, 0], ["C", "2i", 0.0873, 0.6775, 0.7682], ["C", "2i", 0.1607, 0.4947, 0.7148], ["C", "2i", 0.2473, 0.5431, 0.9877], ["C", "2i", 0.281, 0.3303, 0.8052], ["C", "2i", 0.3243, 0.3564, 0.9441], ["C", "2i", 0.3537, 0.1215, 0.7753], ["C", "2i", 0.4598, 0.8347, 0.4795], ["C", "2i", 0.4625, 0.1524, 0.3756], ["O", "2i", 0.0204, 0.1733, 0.6005], ["O", "2i", 0.1983, 0.8523, 0.2036], ["O", "2i", 0.2729, 0.5787, 0.349], ["O", "2i", 0.3076, 0.0112, 0.8806], ["N", "2i", 0.1282, 0.7018, 0.9023], ["N", "2i", 0.1487, 0.7508, 0.3195], ["N", "2i", 0.4712, 0.0529, 0.648], ["H", "2i", 0.0069, 0.1903, 0.2983], ["H", "2i", 0.1215, 0.4843, 0.6057], ["H", "2i", 0.2818, 0.5677, 0.0938], ["H", "2i", 0.2889, 0.8986, 0.4939], ["H", "2i", 0.2918, 0.2234, 0.3859], ["H", "2i", 0.4195, 0.2319, 0.0163], ["H", "2i", 0.4742, 0.7762, 0.7218], ["H", "2i", 0.483, 0.3173, 0.5425]], "relaxed_in": "r²SCAN+rVV10", "starting_structure": "a measured one from the Crystallography Open Database"}, "values": {"mean_charges_e": {"Cd": 1.4, "C": 0.4, "O": -0.75, "N": -0.58, "H": 0.1}, "charges_of_unlike_sites_e": {"C1": 0.53, "C2": -0.01, "C3": 0.51, "C4": -0.03, "C5": 0.0, "C6": 1.53, "C7": 0.35, "C8": 0.34, "O1": -0.56, "O2": -0.63, "O3": -0.55, "O4": -1.25, "N1": -1.33, "N2": 0.87, "N3": -1.29, "H1": 0.11, "H2": 0.12, "H3": 0.12, "H4": 0.07, "H5": 0.06, "H6": 0.13, "H7": 0.09, "H8": 0.09}, "mean_basin_volumes_Å3": {"Cd": 14.9, "C": 8.9, "O": 15.2, "N": 9.9, "H": 5.5}}, "ground_state": {"method": "r²SCAN+rVV10", "program": "our DFT code", "energy_above_hull_meV_per_atom": 371, "magnetic_order": "none"}, "run_times": {"this_property": ["Our DFT code, r²SCAN+rVV10 single point with Bader charges (47 atoms, 100 k-points): 42 s on 16 vCPUs (AMD EPYC)."]}}